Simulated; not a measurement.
{"formula": "Zr3Fe8Al", "space_group": "R3m", "property": "magnetocrystalline anisotropy and orbital moments", "method": {"name": "r²SCAN with spin–orbit coupling, in the projected form, by second variation, summed by tetrahedra, without the spins' canting", "program": "dft", "known_error": "On 20 ferromagnetic metals in our tests, given their measured structures and orders, it had the measured easy direction for 16 and the anisotropy constant within a factor of two for 10, but another order can reverse its sign. r²SCAN has no unique form for spins that can tilt. On 60 random magnets with small cells, in the DFT code but with smearing, older PAW data and coarser k-meshes, the spin–orbit part in its multicollinear form, which we trust less, differed from the projected form's by a median of 21%, and had the other sign for 6."}, "notes": ["The anisotropy is for 0 K, and includes the dipolar energy. We haven't tested the orbital moments against measurements.", "An element's sites are numbered as they come in the structure.", "The remaining notes are on the crystal's structure and ground state.", "r²SCAN puts the magnetic metals Cr, Fe and Co too low in energy beside many of their compounds, so one that has been made can seem unstable, most of all where that element is among its competing phases.", "r²SCAN can give a metal moments that are too large, or that the real one lacks, and can choose the wrong order."], "caution": "The crystal's structure or ground state is in some doubt; see the notes after the results.", "values": {"anisotropy_constant_MJ_per_m3": -0.11, "anisotropy_energy_meV_per_magnetic_atom": -0.014, "easy_plane_at_right_angles_to": "c", "direction_is_clear_of_the_k_point_error": true, "field_that_turns_it_out_of_the_plane_T": 0.26, "spin_magnetisation_T": 1.01, "orbital_moments_μB": {"spins along c": {"Zr1": -0.021, "Zr2": -0.016, "Zr3": -0.018, "Fe1": 0.045, "Fe2": 0.042, "Fe3": 0.046, "Fe4": 0.046, "Al": -0.003}, "spins along a": {"Zr1": -0.023, "Zr2": -0.018, "Zr3": -0.017, "Fe1": 0.047, "Fe2": 0.044, "Fe3": 0.044, "Fe4": 0.045, "Al": -0.003}}}, "structure": {"cell": {"a": 4.952, "c": 24.259}, "sites": [["Zr", "3a", 0, 0, 0], ["Zr", "3a", 0, 0, 0.1276], ["Zr", "3a", 0, 0, 0.5064], ["Fe", "3a", 0, 0, 0.3146], ["Fe", "3a", 0, 0, 0.8149], ["Fe", "9b", 0.1672, 0.8328, 0.3973], ["Fe", "9b", 0.1673, 0.8327, 0.8994], ["Al", "3a", 0, 0, 0.6291]], "relaxed_in": "r²SCAN", "starting_structure": "a calculated one from the Materials Project"}, "ground_state": {"method": "r²SCAN", "program": "dft", "energy_above_hull_meV_per_atom": 13, "magnetic_order": "ferrimagnetic"}, "notes_on_the_results": {"notes": ["Spin–orbit coupling is added to the collinear state by second variation. In r²SCAN the spin moments within atomic spheres are Zr1 −0.68, Zr2 −0.72, Zr3 −0.64, Fe1 2.40, Fe2 2.51, Fe3 2.47, Fe4 2.43, Al −0.14 μB. The magnetic atoms are taken to be those of Fe1, Fe2, Fe3 and Fe4.", "The spins lie in the plane at right angles to c. Along c they cost 0.0141 meV per magnetic atom more, so K = −0.106 MJ/m³, to within about 0.019 from the k-points and how they are summed.", "In meV per magnetic atom, the energy along a less that along c is made of −0.0116 from spin–orbit coupling in second variation with smearing, −0.0027 from removing the smearing and +0.0002 from the dipolar fields between the atoms (without a sample's shape). Half the change in each element's spin–orbit energy is Zr −0.0015, Fe −0.0094, Al −0.0002. That splits what two elements cause together equally between them, and would add up to the first part if second order were exact.", "Orbital moments are means over a site's atoms, projected on orthogonalised (Löwdin) atomic orbitals, in second variation, and positive where parallel to the atom's spin.", "As a magnet it has no easy axis, and so no magnetic hardness.", "The dipolar part is summed over the spin density of the run without spin–orbit coupling. It leaves out each atom's field on itself, taking an atom to be all the points that lie nearest to it. With touching spheres as the atoms, it would be +0.0003 meV per magnetic atom, in place of +0.0002.", "In its projected form, r²SCAN sees the spin density only along the direction that is being tested, so a tilt of the spins away from that direction has no exchange field. Symmetry lets the spins cant when they lie along some of these directions. The projected form leaves out the energy of that canting, which can exceed the whole anisotropy, and reverse its sign.", "The finest k-mesh has 2,048 points. The directions' energies are summed on it by tetrahedra, which have no smearing but converge more slowly with the k-mesh. The density, the spin and orbital moments and the elements' shares have a Gaussian smearing of 0.1 eV. The PAW data and the cutoff, of 561 eV, are the defaults of the DFT code.", "The remaining notes are on the crystal's structure and ground state.", "Learned potentials relaxed some other structures of this formula and put them higher, and DFT didn't calculate them, so one may still be lower."]}, "run_times": {"this_property": ["r²SCAN single point (12 atoms, 256 k-points, spin-polarised): 42 s on 4 vCPUs (Intel Xeon).", "NumPy and SciPy, dipolar sum over the spin density: 8 s on 4 vCPUs (Intel Xeon).", "r²SCAN single point with force-theorem magnetic anisotropy, continued from the converged state (12 atoms, 256 k-points, 2,048-point k-mesh for the non-self-consistent bands, spin-polarised): 5.7 min on 4 vCPUs (Intel Xeon).", "Together these used 26 vCPU-minutes."]}}